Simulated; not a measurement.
{"formula": "C18H16N2PtS2", "space_group": "Cc", "property": "band gap", "method": {"name": "HSE06, without phonons or spin–orbit coupling, but for the values that name the coupling", "program": "dft", "known_error": ""}, "notes": ["The change that spin–orbit coupling makes to the gap is from HSE06 made self-consistent with it.", "Coordinates of k are in the reciprocal axes of the conventional cell."], "structure": {"cell": {"a": 9.146, "b": 28.242, "c": 7.552, "beta": 126.14}, "sites": [["N", "4a", -0.001, 0.1538, 0.0137], ["N", "4a", 0.2151, 0.1554, 0.6389], ["H", "4a", 0.0646, 0.478, 0.5228], ["H", "4a", 0.0339, 0.029, 0.2777], ["H", "4a", 0.0398, 0.2023, 0.8359], ["H", "4a", 0.1059, 0.0853, 0.048], ["H", "4a", 0.1486, 0.1099, 0.29], ["H", "4a", 0.1435, 0.3968, 0.8668], ["H", "4a", 0.2056, 0.3114, 0.8114], ["H", "4a", 0.2567, 0.2234, 0.577], ["H", "4a", 0.2623, 0.4746, 0.0366], ["H", "4a", 0.3064, 0.2085, 0.3322], ["H", "4a", 0.3529, 0.2149, 0.1382], ["H", "4a", 0.3653, 0.0406, 0.4927], ["H", "4a", 0.3418, 0.1303, 0.0826], ["H", "4a", 0.4284, 0.1319, 0.3636], ["H", "4a", 0.4401, 0.2522, 0.8803], ["H", "4a", 0.5085, 0.2718, 0.5245], ["Pt", "4a", 0.4716, 0.1275, 0.7993], ["C", "4a", 0.0433, 0.0425, 0.6841], ["C", "4a", 0.0718, 0.1988, 0.9996], ["C", "4a", 0.0908, 0.1231, 0.609], ["C", "4a", 0.1204, 0.001, 0.2894], ["C", "4a", 0.1408, 0.118, 0.1428], ["C", "4a", 0.1608, 0.0781, 0.7045], ["C", "4a", 0.157, 0.1986, 0.5547], ["C", "4a", 0.2745, 0.1946, 0.1783], ["C", "4a", 0.3056, 0.0073, 0.4087], ["C", "4a", 0.2875, 0.4037, 0.9647], ["C", "4a", 0.3134, 0.1414, 0.198], ["C", "4a", 0.3283, 0.3533, 0.4337], ["C", "4a", 0.3499, 0.0718, 0.8214], ["C", "4a", 0.3541, 0.447, 0.0579], ["C", "4a", 0.3479, 0.3207, 0.9043], ["C", "4a", 0.4199, 0.0286, 0.9259], ["C", "4a", 0.4047, 0.3666, 0.9904], ["C", "4a", 0.4756, 0.2882, 0.9393], ["S", "4a", 0.1581, 0.3118, 0.2931], ["S", "4a", 0.25, 0.4058, 0.4638]], "relaxed_in": "r²SCAN+rVV10", "starting_structure": "a measured one from the Crystallography Open Database"}, "values": {"band_gap_eV": 2.89, "gap_type": "indirect, but nearly direct", "valence_top_at": "zone-boundary point k = (0, 1, 0)", "conduction_bottom_at": "zone-boundary point k = (0, 1, 0.5)", "least_direct_gap_eV": 2.91, "least_direct_gap_at": "zone-boundary point k = (0, 1, 0.5)", "band_gap_with_spin_orbit_eV": 2.81, "least_direct_gap_with_spin_orbit_eV": 2.82}, "ground_state": {"method": "r²SCAN+rVV10", "program": "dft", "energy_above_hull_meV_per_atom": 174, "band_gap_eV": 2.14, "band_gap_with_spin_orbit_eV": 2.03, "magnetic_order": "none"}, "run_times": {"this_property": ["HSE06 single point with band energies, 2 runs (78 atoms): 62 s (9 k-points, bands at 4 k-points) and 1.9 min (12 k-points, bands at 7 k-points) on 32 vCPUs (Intel Xeon).", "HSE06+SOC single point with band energies (78 atoms, 9 k-points, bands at 4 k-points): 12 min on 32 vCPUs (Intel Xeon).", "Together these used 8.2 vCPU-hours."]}}